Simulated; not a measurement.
{"formula": "Ta4MnNi", "space_group": "I422", "property": "relaxed structure and formation energy", "method": {"name": "r²SCAN", "program": "our DFT code", "known_error": "On magnetic metals in our tests, it missed measured formation enthalpies by 0.08 eV per atom and volumes by 2% on average. Its competing phases and elements may have used any of our builds. Put on one zero, their energies agreed within 0.13 meV per atom in nine of ten, but about one magnetic run in fifty ended in another state."}, "notes": ["A learned potential took the relaxation's first steps, and DFT finished it. No distortion of lower symmetry was looked for, except any that an order of spins or orbitals brings, so the crystal may be unstable against one.", "The values with spin–orbit coupling rest on a further run, with no atom moved and the spins started along c. All the others leave it out. In our tests on six compounds, our DFT code and VASP differed by 0.01 eV per atom on average in the coupling's effect on the formation energy.", "The hull is built from a list of measured and predicted phases of these elements, in the same method. Most of those were relaxed by a learned potential and then loosely by DFT, which in a few left the potential's cell as it was.", "In our tests the cohesive energies of 22 transition metals missed by 0.4 eV per atom on average, and a compound carries its elements' errors in proportion.", "The states at the Fermi level are averaged over about 0.1 eV.", "The formation energy is relative to bcc Ta, antiferromagnetic δ-Mn (lower in r²SCAN than its usual form) and ferromagnetic fcc Ni.", "Our list of phases has no other structure of this formula, so none was compared.", "r²SCAN can give a metal moments that are too large, or that the real one lacks, and can choose the wrong order."], "values": {"formation_energy_eV_per_atom": -0.089, "energy_above_hull_meV_per_atom": 83, "cohesive_energy_eV_per_atom": 6.71, "band_gap_eV": 0.0, "states_at_fermi_level_per_eV_per_atom": 0.78, "unenhanced_sommerfeld_coefficient_mJ_per_K2_per_mol_of_atoms": 1.83, "density_g_per_cm3": 14.65, "volume_Å3_per_atom": 15.82, "magnetic_order": "ferromagnetic", "kind_of_order_is_decided_in_this_method": true, "net_moment_μB_per_formula_unit": 1.41, "formation_energy_with_spin_orbit_eV_per_atom": -0.1, "band_gap_with_spin_orbit_eV": 0.0, "states_at_fermi_level_with_spin_orbit_per_eV_per_atom": 0.79, "dimensions_of_bonding": 3, "is_polar": false, "nearest_neighbours_Å": {"Mn–Ni": 2.47, "Ta–Ni": 2.64}, "neighbours": {"Ta": "2 Ni at 2.64 Å, 2 Mn at 2.64 Å and 11 Ta at 2.81 to 3.29 Å", "Mn": "2 Ni at 2.47 Å and 8 Ta at 2.64 Å", "Ni": "2 Mn at 2.47 Å and 8 Ta at 2.64 Å"}, "lowest_mixture_of_other_formulas": [{"formula": "Ta2Ni", "space_group": "I4/mcm", "share_of_atoms": 0.5, "formation_energy_eV_per_atom": -0.253, "structure_is_from": "the Materials Project"}, {"formula": "TaMn", "space_group": "Pm-3m", "share_of_atoms": 0.333, "formation_energy_eV_per_atom": -0.131, "structure_is_by_analogy": true}, {"formula": "Ta", "space_group": "P-42_1m", "share_of_atoms": 0.167, "formation_energy_eV_per_atom": -0.01, "lies_below_the_elements_reference": true, "structure_is_from": "the Materials Project"}], "energy_above_that_mixture_meV_per_atom": 83}, "structure": {"cell": {"a": 6.201, "c": 4.936}, "sites": [["Ta", "8j", 0.1603, 0.6603, 0.25], ["Mn", "2a", 0, 0, 0], ["Ni", "2b", 0, 0, 0.5]], "relaxed_in": "r²SCAN", "before_relaxation": {"source": "a guess, made by putting other elements into another crystal's structure, and relaxing or resizing it with learned potentials", "space_group": "I422", "cell": {"a": 6.112, "c": 5.022}, "sites": [["Ta", "8j", 0.1625, 0.6625, 0.25], ["Mn", "2a", 0, 0, 0], ["Ni", "2b", 0, 0, 0.5]]}}, "notes_on_the_results": {"notes": ["The relaxed crystal is itself among the listed phases, one built by analogy with a form of Ta₄CoNi."]}, "run_times": {"relaxation_and_ground_state": ["The learned potential PET-OMat, first guess at the structure, which DFT may not use (6 atoms): 11 s on 4 vCPUs (Intel Xeon).", "Our DFT code, r²SCAN single point, 14 runs: from 7 s (6 atoms, 7×7×7 k-mesh, light settings) to 38 s (12 atoms, 160 k-points, spin-polarised, light settings) on 4 vCPUs, summing to 4.2 min.", "Our DFT code, r²SCAN single point, 6 runs (spin-polarised): from 12 s (12 atoms, 180 k-points, light settings) to 27 s (24 atoms, 80 k-points, light settings) on 16 vCPUs (AMD EPYC), summing to 2.1 min.", "Our DFT code, r²SCAN relaxation, 2 runs (6 atoms, 360 k-points): 17 s (6 steps) and 33 s (spin-polarised, 5 steps) on 4 vCPUs (Intel Xeon).", "Our DFT code, r²SCAN relaxation (12 atoms, 180 k-points, spin-polarised, 4 steps): 19 s on 16 vCPUs (AMD EPYC).", "Our DFT code, r²SCAN single point with band energies (6 atoms, 10×10×10 k-mesh, bands at 216 k-points, spin-polarised): 15 s on 16 vCPUs (AMD EPYC).", "Our DFT code, r²SCAN single point with density of states (6 atoms, 6×6×6 k-mesh, 12×12×12 k-mesh for the density of states, spin-polarised): 28 s on 4 vCPUs (Intel Xeon).", "Our DFT code, r²SCAN+SOC single point with density of states (6 atoms, 6×6×6 k-mesh, 12×12×12 k-mesh for the density of states): 21 s on 16 vCPUs (AMD EPYC).", "Together these used 71 vCPU-minutes."]}}